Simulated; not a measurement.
{"formula": "ZrVGe", "space_group": "I4/mmm", "property": "magnetic ground state among collinear orders", "method": {"name": "r²SCAN", "program": "dft", "known_error": "On metals of V to Ni other than oxides and halides in our tests, it told rightly whether a magnet has a net moment or is an antiferromagnet in 82 of 96, made strong magnets' net moments 14% too large on average, and gave moments to 13 of 22 that have no magnetic order. Its competing phases and elements may have used any of our builds. Put on one zero, their energies agreed within 0.13 meV per atom in nine of ten, but about one magnetic run in fifty ended in another state."}, "notes": ["The moments are spins alone, and a site's is that within a sphere whose radius is about 0.4 of its atom's shortest bond.", "Plain r²SCAN's moments in the antiferromagnetic metals that we tested were about right where the measured ones are large, but 1 to 2 μB too high where those are about 2 μB or less. Plain r²SCAN also gives moments, small or large, to many metals that have no magnetic order."], "caution": "Some of these results are doubtful; see the notes after them.", "structure": {"cell": {"a": 3.759, "c": 14.547}, "sites": [["Zr", "4e", 0, 0, 0.1763], ["V", "4c", 0, 0.5, 0], ["Ge", "4e", 0, 0, 0.3721]], "relaxed_in": "r²SCAN", "starting_structure": "a calculated one from the Materials Project"}, "values": {"magnetic_order": "antiferromagnetic", "kind_of_order_is_decided_in_this_method": true, "net_moment_μB_per_formula_unit": 0.0, "site_moments_μB": {"V": [1.26, -1.26]}, "list_of_orders": [{"order": "the ground state's order (spins opposed in all of the V–V pairs at 2.64 Å and none at 7.26 Å)", "energy_meV_per_magnetic_atom": -43}, {"order": "spins opposed in all of the V–V pairs at 2.64 Å and all at 7.26 Å", "energy_meV_per_magnetic_atom": -40}, {"order": "spins opposed in all of the V–V pairs at 2.64 Å and half at 7.26 Å", "energy_meV_per_magnetic_atom": -39}, {"order": "no moments", "energy_meV_per_magnetic_atom": 0}]}, "ground_state": {"method": "r²SCAN", "program": "dft", "energy_above_hull_meV_per_atom": 0}, "notes_on_the_results": {"notes": ["By their coarse meshes of k-points, the list's energies can be several meV off.", "Spins are opposed in all of the V–V pairs at 2.66 Å and in none at 3.76 Å. The spins form alternating (100) layers, 1.9 Å apart. Only some starts reach its moments, and DFT often gives such a metal moments that the real one lacks, so this one's may not be real.", "This is the lowest state found from 11 collinear starts. The list's distances and energies, per V, are from rougher runs with fewer k-points, on the structure relaxed from parallel spins. With the two compared states relaxed and with the full k-points, this state lies 48 meV per V below the state without moments."]}}